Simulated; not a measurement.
{"formula": "Ta2O3(SeO4)2", "space_group": "R-3m", "property": "band gap under pressure", "method": {"name": "r²SCAN+rVV10, from cells of slightly less and more volume with the shape and atoms relaxed, at 0 K", "program": "dft", "known_error": "In our tests of r²SCAN on nine mostly stiff crystals without moments, the gap's dE/d ln V was on average 1.0 eV from the measured one and its dE/dP 7 meV per GPa, though a soft crystal's error per GPa can be many times that."}, "notes": ["Its molecules, chains or layers are only weakly bound to one another, so the modulus, and any slope per GPa, is rough.", "The slopes leave out spin–orbit coupling, which can change them.", "The remaining notes are on the crystal's structure and ground state.", "In a wide-gap oxide of Ti, V, Nb, Ta, Mo or W, the gap in r²SCAN+rVV10 is typically 0 to 15% below the measured edge of absorption, by our tests."], "caution": "Some of these results are doubtful; see the notes after them.", "structure": {"cell": {"a": 5.44, "c": 24.887}, "sites": [["Ta", "6c", 0, 0, 0.1246], ["Se", "6c", 0, 0, 0.3822], ["O", "6c", 0, 0, 0.3184], ["O", "9d", 0.5, 0, 0.5], ["O", "18h", 0.1619, 0.8381, 0.5923]], "relaxed_in": "r²SCAN+rVV10", "starting_structure": "a calculated one, made by putting other elements into a structure from the Materials Project or the Crystallography Open Database and relaxing it with the learned potential PET-OMat"}, "values": {"gap_slope_with_pressure_meV_per_GPa": null, "gap_slope_with_log_volume_eV": null, "least_direct_gap_slope_with_log_volume_eV": -0.45, "hydrostatic_bulk_modulus_GPa": 51.1}, "ground_state": {"method": "r²SCAN+rVV10", "program": "dft", "energy_above_hull_meV_per_atom": 37, "band_gap_eV": 3.39, "band_gap_with_spin_orbit_eV": 3.3, "magnetic_order": "none"}, "notes_on_the_results": {"notes": ["With 2% less and more volume (steps of 0.02 in ln V), and the shape and atoms relaxed, the pressure changes by +1.09 and −0.96 GPa, which is a bulk modulus of 51.1 GPa. Each 1% of volume changes a by 0.08% and c by 0.84%.", "The r²SCAN+rVV10 gap changes by −4 meV when squeezed and by −14 meV when stretched. Those make no single slope, as the top of the valence bands moves to another k-point when stretched. The squeezed side alone gives a dE/d ln V of 0.22 eV and the stretched side −0.70, and neither counts as a result.", "The least direct gap changes by +5 meV when squeezed and by −13 meV when stretched, so its dE/d ln V is −0.45 eV and its dE/dP is 8.7 meV per GPa. The two sides differ, so that slope is rough.", "A slope of under 1 eV in the volume is within the method's error, so even its sign is unsure."]}, "run_times": {"this_property": ["r²SCAN+rVV10 relaxation in a fixed cell, 5 runs (15 atoms, 196 k-points): from 8 s (1 step) to 13 s (5 steps) on 16 vCPUs (AMD EPYC), summing to 50 s.", "r²SCAN+rVV10 single point with band energies, 3 runs (15 atoms, 49 k-points): from 9 s to 11 s (both of those: bands at 26 k-points) on 4 vCPUs (AMD EPYC), summing to 29 s.", "Together these used 15 vCPU-minutes."]}}